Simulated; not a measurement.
{"formula": "C6H8N2O2", "space_group": "P-1", "property": "Bader charges", "method": {"name": "r²SCAN+rVV10, with Bader's analysis of the density", "program": "our DFT code", "known_error": "In our tests on over 100 crystals, our DFT code's and VASP's mean charges of an element differed by 0.01 e in the median, and by about 0.3 e at most, in perchlorates, where our DFT code's match a calculation with all the electrons."}, "notes": ["Sites are numbered by element in the order of the structure's list, and are given only where an element's atoms differ by 0.05 e or more.", "A Bader charge is not an oxidation state: in a salt it's usually smaller, and in an alloy it also counts how the atoms share the space.", "Our own script averages the atoms' charges, and gives any maximum of the density on a bond between two like atoms of a non-metal or metalloid to those atoms.", "The remaining notes are on the crystal's structure and ground state.", "In a crystal of molecules, the gap in r²SCAN+rVV10 was typically 35 to 45% narrower than by G₀W₀ in our tests."], "values": {"mean_charges_e": {"C": 0.65, "H": 0.17, "O": -1.25, "N": -1.35}, "charges_of_unlike_sites_e": {"C1": 1.42, "C2": 0.05, "C3": 0.05, "C4": 2.0, "C5": -0.03, "C6": 0.39, "H1": 0.53, "H2": 0.03, "H3": 0.04, "H4": 0.02, "H5": 0.02, "H6": 0.16, "H7": 0.53, "H8": 0.01}, "mean_basin_volumes_Å3": {"C": 7.6, "H": 5.1, "O": 17.8, "N": 13.6}}, "structure": {"cell": {"a": 3.788, "b": 5.698, "c": 14.15, "alpha": 100.56, "beta": 96.58, "gamma": 90.84}, "sites": [["C", "2i", 0.0206, 0.2163, 0.224], ["C", "2i", 0.1367, 0.5085, 0.3819], ["C", "2i", 0.1744, 0.4439, 0.2763], ["C", "2i", 0.2366, 0.3065, 0.0771], ["C", "2i", 0.255, 0.7636, 0.4284], ["C", "2i", 0.3415, 0.5853, 0.2268], ["H", "2i", 0.048, 0.9934, 0.9144], ["H", "2i", 0.1416, 0.5254, 0.6093], ["H", "2i", 0.1125, 0.892, 0.391], ["H", "2i", 0.2057, 0.8011, 0.504], ["H", "2i", 0.2837, 0.3807, 0.4194], ["H", "2i", 0.4625, 0.7591, 0.2591], ["H", "2i", 0.5027, 0.6241, 0.0931], ["H", "2i", 0.4615, 0.2035, 0.5733], ["O", "2i", 0.1475, 0.9271, 0.7416], ["O", "2i", 0.2645, 0.2469, 0.9891], ["N", "2i", 0.0672, 0.164, 0.126], ["N", "2i", 0.3729, 0.5175, 0.1302]], "relaxed_in": "r²SCAN+rVV10", "starting_structure": "a measured one from the Crystallography Open Database"}, "ground_state": {"method": "r²SCAN+rVV10", "program": "our DFT code", "energy_above_hull_meV_per_atom": 115, "magnetic_order": "none"}, "notes_on_the_results": {"notes": ["The remaining notes are on the crystal's structure and ground state.", "Its volume ends 6% smaller than in the measured structure from which it began. The calculation leaves out thermal and zero-point expansion."]}, "run_times": {"this_property": ["Our DFT code, r²SCAN+rVV10 single point with Bader charges (36 atoms, 140 k-points): 24 s on 16 vCPUs (AMD EPYC)."]}}